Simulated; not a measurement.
{"formula": "CaAu5", "space_group": "F-43m", "property": "phonon spectrum", "method": {"name": "harmonic phonons by finite displacements in r²SCAN", "program": "Our DFT code for the forces and phonopy 4.13 for the interpolation, with our own scripts for the force constants and sums", "known_error": "In our tests on crystals that r²SCAN makes metals without moments, the entropy at 298 K was typically 2% from the measured one and at worst 13% too low (13 crystals), the highest optical frequency at Γ, without any longitudinal shift, typically 4% and at worst 14% (14), and the zone's boundary wasn't tested."}, "notes": ["The force constants are from frozen waves at 3 distinct wavevectors, on a superlattice that is at least 11 Å across. The softest waves were calculated again with more k-points.", "The electrons are smeared by 0.15 eV, which weakens any anomaly that comes from the Fermi surface.", "The sums over the modes are given whether or not the crystal survives to each temperature, and leave out anharmonicity, thermal expansion and the electrons' part.", "The k-points can move a metal's low modes far: in our tests a denser mesh raised one by half in one metal, and made a large imaginary one real in another.", "An instability that the Fermi surface causes between the calculated wavevectors could be missed, as could a weak one to a uniform strain.", "The Debye temperature is that of a Debye spectrum with the same mean frequency, and can lie far from the usual one, which rests on the sound waves.", "The dispersion's lines are in the reciprocal axes of the conventional cell, and run from Γ up to the wave that doubles the primitive cell. A point with * is interpolated, which is least sure for the lowest branches, and can make a real mode imaginary.", "The values leave out spin–orbit coupling."], "caution": "The crystal's structure or ground state is in some doubt; see the notes after the results.", "structure": {"cell": {"a": 7.794}, "sites": [["Ca", "4a", 0, 0, 0], ["Au", "4c", 0.25, 0.25, 0.25], ["Au", "16e", 0.6247, 0.6247, 0.6247]], "relaxed_in": "r²SCAN", "starting_structure": "a calculated one from the Materials Project"}, "values": {"has_imaginary_modes": false, "highest_frequency_cm-1": 218, "optical_frequencies_at_gamma_cm-1": [32, 32, 32, 39, 39, 39, 97, 97, 133, 133, 133, 154, 154, 154, 218], "frequencies_at_zone_boundary_cm-1": {"X": [15, 15, 33, 33, 33, 60, 65, 70, 70, 86, 92, 119, 119, 148, 148, 152, 178, 179], "L": [20, 20, 29, 32, 33, 33, 64, 64, 82, 82, 90, 130, 130, 143, 149, 149, 157, 200]}, "dispersion_cm-1": {"(ζ, 0, 0)": {"ζ = 0": [0, 0, 0, 32, 32, 32, 39, 39, 39, 97, 97, 133, 133, 133, 154, 154, 154, 218], "ζ = 1/4*": [15, 15, 30, 33, 33, 33, 40, 40, 41, 95, 96, 132, 132, 136, 153, 153, 154, 215], "ζ = 1/2*": [20, 20, 33, 33, 34, 39, 50, 50, 63, 88, 95, 128, 128, 144, 151, 151, 156, 206], "ζ = 3/4*": [17, 17, 33, 33, 33, 49, 63, 63, 77, 81, 92, 122, 122, 149, 149, 150, 164, 193], "ζ = 1": [15, 15, 33, 33, 33, 60, 65, 70, 70, 86, 92, 119, 119, 148, 148, 152, 178, 179]}, "(ζ, ζ, 0)": {"ζ = 0": [0, 0, 0, 32, 32, 32, 39, 39, 39, 97, 97, 133, 133, 133, 154, 154, 154, 218], "ζ = 1/4*": [16, 22, 32, 33, 34, 35, 39, 40, 55, 93, 95, 131, 133, 136, 151, 153, 155, 212], "ζ = 1/2*": [23, 31, 32, 33, 41, 45, 46, 52, 79, 88, 88, 127, 131, 143, 148, 153, 159, 199], "ζ = 3/4*": [19, 31, 33, 33, 41, 51, 59, 60, 79, 79, 95, 122, 123, 147, 148, 152, 171, 185], "ζ = 1": [15, 15, 33, 33, 33, 60, 65, 70, 70, 86, 92, 119, 119, 148, 148, 152, 178, 179]}, "(ζ, ζ, ζ)": {"ζ = 0": [0, 0, 0, 32, 32, 32, 39, 39, 39, 97, 97, 133, 133, 133, 154, 154, 154, 218], "ζ = 1/8*": [11, 11, 28, 32, 34, 34, 39, 39, 41, 96, 96, 133, 133, 134, 153, 153, 154, 215], "ζ = 1/4*": [17, 17, 31, 33, 35, 35, 45, 45, 63, 92, 92, 132, 132, 137, 151, 151, 156, 210], "ζ = 3/8*": [19, 19, 30, 33, 33, 33, 57, 57, 82, 86, 86, 131, 131, 141, 150, 150, 157, 203], "ζ = 1/2": [20, 20, 29, 32, 33, 33, 64, 64, 82, 82, 90, 130, 130, 143, 149, 149, 157, 200]}}, "density_of_states": {"bin_width_cm-1": 20, "percent_of_modes": [2, 28, 11, 8, 12, 0, 12, 19, 3, 4, 2]}, "mean_frequency_cm-1": 89, "mean_frequency_by_element_cm-1": {"Ca": 143, "Au": 79}, "debye_temperature_of_the_mean_frequency_K": 172, "widest_gap_cm-1": 22, "branch_groups": [{"branches": 11, "range_cm-1": [0, 97], "kinetic_energy_percent": {"Au": 98}}, {"branches": 7, "range_cm-1": [119, 218], "kinetic_energy_percent": {"Au": 60, "Ca": 40}}], "zero_point_energy_meV_per_atom": 16.6, "vibrational_free_energy_meV_per_atom": {"50 K": 14, "100 K": 3, "200 K": -33, "298 K": -81, "600 K": -272, "1000 K": -587}, "vibrational_entropy_J_per_K_mol_atoms": {"50 K": 13.5, "100 K": 26.3, "200 K": 42.0, "298 K": 51.6, "600 K": 68.9, "1000 K": 81.6}, "isochoric_heat_capacity_J_per_K_mol_atoms": {"50 K": 15.2, "100 K": 21.1, "200 K": 23.8, "298 K": 24.4, "600 K": 24.8, "1000 K": 24.9}, "isochoric_specific_heat_at_298_K_J_per_g_K": 0.143, "mean_on_site_force_constant_N_per_m": {"Ca": 49, "Au": 104}, "rms_displacement_along_one_axis_at_298_K_Å": {"Ca": 0.118, "Au": 0.143}, "rms_displacement_along_one_axis_at_0_K_Å": {"Ca": 0.056, "Au": 0.041}}, "ground_state": {"method": "r²SCAN", "program": "our DFT code", "energy_above_hull_meV_per_atom": 1, "magnetic_order": "none"}, "notes_on_the_results": {"notes": ["The zone's boundary is listed only where a wave doubles the cell. The softest mode there has 100% of its kinetic energy on Au. Au moves furthest.", "The remaining notes are on the crystal's structure and ground state.", "Only estimates put some other structures of this formula higher, so one may still be lower. They rest partly on a stored DFT result in VASP's r²SCAN+rVV10, shifted by a fit to the scale of our DFT code's r²SCAN, and partly on a structure that a learned potential relaxed, and DFT didn't."]}, "run_times": {"this_property": ["Our DFT code, r²SCAN single point, 2 runs (6 atoms): 14 s (10×10×10 k-mesh) and 31 s (14×14×14 k-mesh) on 4 vCPUs (AMD EPYC).", "Our DFT code, r²SCAN single point, 15 runs: from 23 s (6 atoms, 10×10×10 k-mesh) to 1.8 min (12 atoms, 1,372 k-points) on 16 vCPUs (AMD EPYC), summing to 14 min.", "phonopy, phonon spectrum and thermal properties from given force constants (6 atoms): 2 s on 4 vCPUs (AMD EPYC).", "phonopy, phonon density of states from given force constants (6 atoms): 2 s on 4 vCPUs (AMD EPYC).", "phonopy, phonon dispersion from given force constants (6 atoms): 3 s on 4 vCPUs (AMD EPYC).", "Together these used 3.7 vCPU-hours."]}}